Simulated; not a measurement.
{"formula": "Bi2ZnB2O7", "space_group": "Pba2", "property": "the elastic constants, and the bulk, shear and Young's moduli", "method": {"name": "small strains, starting from the crystal as relaxed in LDA", "program": "our DFT code", "run_in": "LDA", "as_run": ["Our DFT code strained the relaxed crystal, in LDA."], "in_general": "The cell is strained slightly along each independent direction, its atoms are relaxed, and the elastic constants are read from the stresses, in the ground state's own method and magnetic order. The moduli are Hill's means for a dense polycrystal at 0 K. They say how a perfect crystal gives at first, and nothing of when it yields or breaks. Our DFT code, VASP or ABINIT gives the forces and stresses, and our own scripts fit the constants to them. Outside our DFT code they also relax the atoms, and they correct VASP's stress for its cutoff."}, "notes": ["Our DFT code strained the relaxed crystal, in LDA."], "structure": {"cell": {"a": 10.668, "b": 10.816, "c": 4.846}, "sites": [["Bi", "4c", 0.0121, 0.1841, 0], ["Bi", "4c", 0.1776, 0.5274, -0.0044], ["Zn", "4c", 0.2409, 0.2564, 0.5097], ["B", "4c", 0.0138, 0.6284, 0.4521], ["B", "4c", 0.1169, 0.9789, 0.5028], ["O", "2a", 0, 0, 0.6281], ["O", "2b", 0, 0.5, 0.36], ["O", "4c", 0.0197, 0.6405, 0.75], ["O", "4c", 0.0888, 0.298, 0.3274], ["O", "4c", 0.1291, 0.6748, 0.3088], ["O", "4c", 0.1352, 0.0191, 0.2428], ["O", "4c", 0.1984, 0.912, 0.6544], ["O", "4c", 0.1985, 0.1689, 0.8359]], "relaxed_in": "LDA", "starting_structure": "a measured one from the Crystallography Open Database"}, "values": {"bulk_modulus_in_GPa": 115, "shear_modulus_in_GPa": 51, "Young's_modulus_in_GPa": 133}, "notes_on_the_results": {"notes": ["Elastic constants in GPa (atoms relaxed under strains of about 1%, x along a and y in the plane of a and b): C₁₁ = 188, C₁₂ = 78.0, C₁₃ = 78.4, C₂₂ = 152, C₂₃ = 100, C₃₃ = 186, C₄₄ = 62.5, C₅₅ = 60.0, C₆₆ = 48.8.", "A polycrystal, by Hill's mean: bulk modulus 115 GPa, shear modulus 50.9 GPa, Young's modulus 133 GPa, Poisson's ratio 0.31."]}, "run_times": {"this_calculation": ["Our DFT code, LDA relaxation in a fixed cell for the elastic constants, 7 runs (48 atoms, 32 k-points): from 36 s (4 steps) to 5.8 min (10 steps) on 16 vCPUs, summing to 29 min."]}}